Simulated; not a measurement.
{"formula": "Tl3Y2USe6", "space_group": "C2/m", "property": "altermagnetism and spin splitting", "method": {"name": "r²SCAN+rVV10", "program": "dft", "known_error": "Its classing of a given order agreed with a second analysis for all 137 antiferromagnets in our tests, so it is as sure as the calculated order and structure."}, "notes": ["These values belong to the calculated collinear order, which may well not be the real one, and another order would have others.", "The values leave out spin–orbit coupling.", "The remaining notes are on the crystal's structure and ground state.", "A partly filled 5f shell has several states in r²SCAN, and a calculation can end in one that is up to 0.1 eV per atom above the lowest, with another gap and another ranking of the magnetic orders.", "The moments on uranium are the spins alone, without the orbital moment, which opposes the spin and is usually as large or larger. The real moments on uranium, and their order, may be quite different, or they may vanish.", "r²SCAN puts the filled 5f levels of uranium too high and the empty ones too low, so the real gap may be much wider than r²SCAN's.", "r²SCAN+rVV10 can choose the wrong magnetic order, or give one to a crystal that really has none."], "caution": "The crystal's structure or ground state is in some doubt; see the notes after the results.", "structure": {"cell": {"a": 7.237, "b": 12.53, "c": 8.078, "beta": 107.37}, "sites": [["Tl", "2a", 0, 0, 0], ["Tl", "4g", 0, 0.3348, 0], ["Y", "4h", 0, 0.1668, 0.5], ["U", "2d", 0, 0.5, 0.5], ["Se", "4i", 0.229, 0, 0.707], ["Se", "8j", 0.2395, 0.33, 0.7085]], "relaxed_in": "r²SCAN+rVV10", "starting_structure": "a calculated one from the Alexandria database"}, "values": {"is_altermagnet": false, "largest_spin_moment_within_a_sphere_μB": 2.64}, "ground_state": {"method": "r²SCAN+rVV10", "program": "dft", "energy_above_hull_meV_per_atom": 8, "magnetic_order": "antiferromagnetic", "kind_of_order_is_decided_in_this_method": false}, "notes_on_the_results": {"notes": ["In the calculated order, spins are opposed in 2/3 of the U–U pairs at 7.24 Å and in none at 8.08 Å. The real crystal's pattern can be another.", "It isn't an altermagnet, since a translation takes one spin's atoms to the other's, which makes the two spins' bands the same at every k-point. None of the orders that were searched is one.", "The remaining notes are on the crystal's structure and ground state.", "The magnetic order is undecided, since the lowest states are too close to rank with confidence.", "The gap depends on the order: in r²SCAN+rVV10 and on the same k-points, another state, with a net moment of 3.0 μB per formula unit, has a gap that is 0.10 eV narrower.", "The ground state's band edges weren't searched for again with spin–orbit coupling, so its gap with that may be too wide."]}}